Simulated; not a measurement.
{"formula": "Cs2CoCl4", "space_group": "Pnma", "property": "electric field gradients and quadrupole couplings", "method": {"name": "r²SCAN+U+rVV10 (U = 2.3 eV on Co)", "program": "dft", "known_error": "In our tests on 74 crystals, none a known magnet or with a U, 83 quadrupole couplings lay typically 10% from the measured ones, but small ones can be far off, and in four salts with nearly degenerate d orbitals Fe's Mössbauer splittings were mostly 1.6 to 3 times too large."}, "notes": ["The gradients are for atoms at rest. Vzz is the tensor's principal value of largest size. A coupling is the size of eQVzz/h, for the isotope's tabulated quadrupole moment Q (Stone, IAEA, INDC(NDS)-0833, 2021). A site's number counts its element's sites in the structure's order.", "The gradients are those of the magnetic state, whose order, uneven filling of the orbitals or slight distortion can give a site a gradient or an asymmetry that the structure's symmetry forbids. Where it makes a site's atoms differ, the largest is given. An NQR line leaves out the hyperfine field of that order, which would split it.", "The remaining notes are on the crystal's structure and ground state.", "In our tests on five chlorides and bromides, the gap in r²SCAN with a U was up to 1.5 eV too narrow.", "r²SCAN+U+rVV10 can choose the wrong magnetic order, or give one to a crystal that really has none."], "caution": "The crystal's structure or ground state is in some doubt; see the notes after the results.", "structure": {"cell": {"a": 9.738, "b": 7.272, "c": 12.699}, "sites": [["Cs", "4c", 0.0234, 0.25, 0.17], ["Cs", "4c", 0.3603, 0.25, 0.8987], ["Co", "4c", 0.2635, 0.25, 0.5784], ["Cl", "4c", 0.1869, 0.25, 0.4098], ["Cl", "4c", 0.4949, 0.25, 0.6042], ["Cl", "8d", 0.172, -0.0035, 0.6535]], "relaxed_in": "r²SCAN+U+rVV10 (U = 2.3 eV on Co)", "starting_structure": "a calculated one from the Materials Project"}, "values": {"sites": {"Cs1": {"Vzz_1e21_V_per_m2": -4.19, "asymmetry": 0.64, "isotope": "133Cs", "quadrupole_coupling_size_MHz": 0.348, "highest_NQR_line_MHz": 0.071}, "Cs2": {"Vzz_1e21_V_per_m2": 2.35, "asymmetry": 0.39, "isotope": "133Cs", "quadrupole_coupling_size_MHz": 0.195, "highest_NQR_line_MHz": 0.041}, "Co": {"Vzz_1e21_V_per_m2": 1.25, "asymmetry": 0.77, "isotope": "59Co", "quadrupole_coupling_size_MHz": 12.7, "highest_NQR_line_MHz": 2.55}, "Cl1": {"Vzz_1e21_V_per_m2": 8.22, "asymmetry": 0.07, "Vzz_axis": "towards a neighbouring Co", "isotope": "35Cl", "quadrupole_coupling_size_MHz": 16.2, "highest_NQR_line_MHz": 8.13}, "Cl2": {"Vzz_1e21_V_per_m2": 8.43, "asymmetry": 0.01, "Vzz_axis": "towards a neighbouring Co", "isotope": "35Cl", "quadrupole_coupling_size_MHz": 16.7, "highest_NQR_line_MHz": 8.33}, "Cl3": {"Vzz_1e21_V_per_m2": 7.9, "asymmetry": 0.04, "Vzz_axis": "towards a neighbouring Co", "isotope": "35Cl", "quadrupole_coupling_size_MHz": 15.6, "highest_NQR_line_MHz": 7.8}}}, "ground_state": {"method": "r²SCAN+U+rVV10", "program": "dft", "energy_above_hull_meV_per_atom": 0, "magnetic_order": "antiferromagnetic", "kind_of_order_is_decided_in_this_method": false}, "notes_on_the_results": {"notes": ["By Löwdin's projections, Cl1's p orbital along the axis of Vzz holds 1.77 electrons, and the two across it 1.88 each on average; Cl2's p orbital along the axis of Vzz holds 1.77 electrons, and the two across it 1.88 each on average; Cl3's p orbital along the axis of Vzz holds 1.77 electrons, and the two across it 1.87 each on average. These counts move charge from anions to cations, so they compare only between sites with like neighbours, and to about 0.03 electron. In our tests an imbalance of under 0.2 electron followed the gradient poorly.", "The remaining notes are on the crystal's structure and ground state.", "The magnetic order is undecided, since the lowest states are too close to rank with confidence.", "The gap depends on the order: in r²SCAN+U+rVV10 and on the same k-points, another state, with a net moment of 1.5 μB per formula unit, has a gap that is 0.06 eV narrower.", "The electrons with a U may settle in several states, and this is the lowest that a search found in this cell."]}, "run_times": {"this_property": ["r²SCAN+U+rVV10 single point with electric field gradients (28 atoms, 48 k-points, spin-polarised): 2.4 min on 16 vCPUs (AMD EPYC).", "r²SCAN+U+rVV10 single point (28 atoms, 48 k-points, spin-polarised): 1.8 min on 16 vCPUs (AMD EPYC).", "Together these used 66 vCPU-minutes."]}}